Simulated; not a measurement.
{"formula": "Rb3CrCl7", "space_group": "P4/mbm", "property": "Bader charges", "method": {"name": "r²SCAN+U+rVV10 (U = 1 eV on Cr), with Bader's analysis of the density", "program": "our DFT code", "known_error": "In our tests on over 100 crystals, our DFT code's and VASP's mean charges of an element differed by 0.01 e in the median, and by about 0.3 e at most, in perchlorates, where our DFT code's match a calculation with all the electrons."}, "notes": ["Sites are numbered by element in the order of the structure's list, and are given only where an element's atoms differ by 0.05 e or more.", "A Bader charge is not an oxidation state: in a salt it's usually smaller, and in an alloy it also counts how the atoms share the space.", "Our own script averages the atoms' charges, and gives any maximum of the density on a bond between two like atoms of a non-metal or metalloid to those atoms.", "Electrons between the atoms, as in an electride, count as an atom's unless the density has a maximum there.", "The remaining notes are on the crystal's structure and ground state.", "r²SCAN+U+rVV10 can choose the wrong magnetic order, or give one to a crystal that really has none."], "caution": "The crystal's structure or ground state is in some doubt; see the notes after the results.", "values": {"mean_charges_e": {"Rb": 0.88, "Cr": 1.71, "Cl": -0.62}, "charges_of_unlike_sites_e": {"Cl1": -0.79, "Cl2": -0.62, "Cl3": -0.58}, "mean_basin_volumes_Å3": {"Rb": 27.9, "Cr": 8.5, "Cl": 31.0}}, "structure": {"cell": {"a": 9.571, "c": 6.75}, "sites": [["Rb", "2a", 0, 0, 0], ["Rb", "4h", 0.1771, 0.6771, 0.5], ["Cr", "2d", 0, 0.5, 0], ["Cl", "2b", 0, 0, 0.5], ["Cl", "4g", 0.1718, 0.6718, 0], ["Cl", "8k", 0.3804, 0.8804, 0.2431]], "relaxed_in": "r²SCAN+U+rVV10 (U = 1 eV on Cr)", "starting_structure": "a calculated one from the Alexandria database"}, "ground_state": {"method": "r²SCAN+U+rVV10", "program": "our DFT code", "energy_above_hull_meV_per_atom": 80, "magnetic_order": "ferromagnetic"}, "notes_on_the_results": {"notes": ["The remaining notes are on the crystal's structure and ground state.", "The ground state's Fermi level lies about 0.2 eV below a gap of about 2.3 eV, with 2 holes between them for every 22 atoms.", "The crystal comes out as a metal with its U, which suits insulators: a U favours moments, and an order of charges or orbitals that would open a gap can be missed."]}, "run_times": {"this_property": ["Our DFT code, r²SCAN+U+rVV10 single point with Bader charges (22 atoms, 192 k-points, spin-polarised): 87 s on 16 vCPUs (Intel Xeon)."]}}